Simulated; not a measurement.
{"formula": "Sc4Co3Cu", "space_group": "P4/mmm", "property": "optical response and colour of a metal", "method": {"name": "r²SCAN", "program": "dft", "known_error": "In our tests on 21 metals, its reflectance near 633 nm missed the measured one by 4 percentage points in the median, but by 19 to 28 in copper, TiN and AuAl₂, and in an earlier test by 38 in VN."}, "notes": ["The spectrum is that of independent particles, without local fields or spin–orbit coupling. The free electrons' damping isn't calculated, but taken as 0.1 eV. The transitions between bands are smeared by 0.1 eV, and their lifetimes, which would smooth peaks and dips, are left out.", "A reflectance is a flat surface's at normal incidence, and the colour is that of its mirror reflection in daylight. They and ε are means over polarisations. The film is free-standing and has that mean ε, and the sunlight is AM1.5G. The sphere is far smaller than the wavelength, and a value for a range is a mean over photon energy. The dip is the lowest clear local minimum from 390 to 750 nm, and its place is only rough.", "These are the figures of the magnetic order that is given, and can change much with that order. The plasma energy and colour can be far off if the moments are false.", "The lowest plasmon is taken as the first energy at which ε₁ rises through zero with an ε₂ under 2, or under 5 if that zero is sharp. The strongest peak of energy loss can lie far higher. Over 8 eV ε₁ often grazes zero, so the plasmon can be many eV wide, and another zero could have counted. Its energy hasn't been tested against measurement.", "The remaining notes are on the crystal's structure and ground state.", "r²SCAN can give a metal moments that are too large, or that the real one lacks, and can choose the wrong order."], "values": {"unscreened_plasma_energy_of_free_electrons_eV": 4.42, "least_unscreened_plasma_energy_over_polarisations_eV": 4.01, "polarisation_of_plasmon_and_onset": "across c", "lowest_plasmon_eV": 13.96, "interband_onset_eV": null, "reflectance_percent": {"450 nm": 46, "550 nm": 43, "633 nm": 44, "650 nm": 44}, "permittivity_at_633_nm": {"ε1": 4.5, "ε2": 14}, "dip_in_reflectance": {"wavelength_nm": 550, "reflectance_percent": 43}, "interband_ε2": {"0.5 eV": 30, "0.75 eV": 18, "1 eV": 18, "1.25 eV": 18, "1.5 eV": 14, "2 eV": 14, "3 eV": 15, "5 eV": 8.9}, "colour_CIELAB": {"L*": 72, "a*": 1, "b*": -3, "C*": 3}, "sunlight_absorbed_by_an_opaque_piece_percent": 48, "daylight_through_a_10_nm_film_percent": 30, "width_of_hyperbolic_range_eV": 0.0, "absorption_of_a_small_sphere_in_water_um2_per_um3": {"400 to 700 nm": 14, "700 to 1350 nm": 8.2}, "mean_interband_ε2_from_800_to_2500_nm": 19}, "structure": {"cell": {"a": 3.174, "c": 12.649}, "sites": [["Sc", "2g", 0, 0, 0.1226], ["Sc", "2g", 0, 0, 0.3669], ["Co", "1c", 0.5, 0.5, 0], ["Co", "2h", 0.5, 0.5, 0.2501], ["Cu", "1d", 0.5, 0.5, 0.5]], "relaxed_in": "r²SCAN", "starting_structure": "a calculated one from the Alexandria database"}, "ground_state": {"method": "r²SCAN", "program": "dft", "energy_above_hull_meV_per_atom": 0, "magnetic_order": "ferromagnetic"}, "notes_on_the_results": {"notes": ["The free electrons' plasma energy is 4.42 eV (4.6 across c and 4.0 along c). The plasmon is given for light polarised across c, where the crystal conducts best. That polarisation's ε₁ first rises through zero at 1.37 eV, but with an ε₂ of 14 that is too damped to count as a plasmon. The lowest zero that is sharp, or has little loss, is the plasmon at 13.96 eV.", "For light polarised across c, the ε₂ of the transitions between bands is already over 1 at 0.3 eV, the lowest energy that is looked at, so no onset is given. A clear window, in which it stays under 1 just above the plasmon, is looked for only where the plasmon lies under 5 eV.", "The absorption of a small sphere of it in water has no strong, clear peak between 0.5 and 5 eV, but rises to 59 μm² per μm³ by 5 eV. The sphere's plasmon needs ε₁ near −3.5 and a small ε₂.", "From 1.38 eV to 1.69 eV, ε₁ is negative for one polarisation and positive for another, and that is the widest of several such stretches. But to count as hyperbolic it has to be larger in size than ε₂ in both, and no such range is 0.05 eV wide. Within that stretch it comes nearest at 1.51 eV, where ε is 2.0 + 14i across c and −2.3 + 16i along c."]}, "run_times": {"this_property": ["r²SCAN single point with independent-particle optics (8 atoms, 676 k-points, 74 empty bands, k·p interpolation between the k-points, spin-polarised): 49 min on 4 vCPUs (AMD EPYC)."]}}